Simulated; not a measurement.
{"formula": "Ca2B5O9Br", "space_group": "Pnn2", "property": "elastic stiffness", "method": {"name": "r²SCAN, from the stresses under strains of about 1% with the atoms relaxed, at 0 K", "program": "dft", "known_error": "In our tests of r²SCAN on semiconductors and insulators without moments, the bulk modulus was typically 6% from the measured one (167 crystals), and the shear modulus 4%, mostly too high (57)."}, "notes": ["The constants are the independent ones, in Voigt's notation, with x along a and y in the plane of a and b.", "The first three moduli are a polycrystal's, as Hill's means of Reuss's and Voigt's bounds, and they give the sound speeds and the Debye temperature. The hydrostatic bulk modulus is a single crystal's, in the limit of zero pressure. The minimum conductivity is Cahill's estimate of what vibrations alone would carry in the same solid fully disordered, at high temperature, and isn't the crystal's.", "An elastically stable crystal can still have unstable vibrations.", "The remaining notes are on the crystal's structure and ground state.", "The gap in r²SCAN is typically 20 to 30% too narrow, by our tests."], "structure": {"cell": {"a": 11.272, "b": 11.417, "c": 6.269}, "sites": [["Ca", "4c", 0.0364, 0.2476, 0], ["Ca", "4c", 0.2456, 0.4662, 0.332], ["B", "4c", 0.0159, 0.7672, 0.4555], ["B", "4c", 0.1812, 0.7269, 0.6917], ["B", "4c", 0.2067, 0.1916, 0.5182], ["B", "4c", 0.2244, 0.8053, 0.3318], ["B", "4c", 0.2465, 0.5265, 0.7909], ["O", "4c", 0.0516, 0.7396, 0.6562], ["O", "4c", 0.0961, 0.7859, 0.2958], ["O", "4c", 0.0996, 0.2287, 0.3954], ["O", "4c", 0.1951, 0.7523, 0.9146], ["O", "4c", 0.2023, 0.2111, 0.7447], ["O", "4c", 0.2169, 0.6062, 0.6348], ["O", "4c", 0.2197, 0.0613, 0.4897], ["O", "4c", 0.2399, 0.4138, 0.7229], ["O", "4c", 0.2486, 0.8119, 0.5619], ["Br", "2a", 0, 0, 0.9242], ["Br", "2b", 0, 0.5, 0.1584]], "relaxed_in": "r²SCAN", "starting_structure": "a measured one from the Crystallography Open Database"}, "values": {"bulk_modulus_GPa": 74.3, "shear_modulus_GPa": 48.5, "young_modulus_GPa": 120, "poisson_ratio": 0.23, "elastically_stable": true, "elastic_constants_GPa": {"C11": 138, "C12": 14.0, "C13": 44.9, "C22": 129, "C23": 54.3, "C33": 208, "C44": 62.4, "C55": 53.3, "C66": 24.1}, "density_g_per_cm3": 2.95, "hydrostatic_bulk_modulus_GPa": 70.6, "bulk_modulus_bounds_GPa": [70.6, 78.0], "shear_modulus_bounds_GPa": [44.9, 52.1], "universal_anisotropy_index": 0.9, "bulk_over_shear_modulus": 1.53, "young_moduli_along_x_y_z_GPa": [128, 115, 174], "linear_compressibilities_along_x_y_z_per_TPa": [5.99, 6.29, 1.87], "longitudinal_sound_speed_km_per_s": 6.87, "transverse_sound_speed_km_per_s": 4.06, "mean_sound_speed_km_per_s": 4.49, "debye_temperature_K": 587, "minimum_lattice_thermal_conductivity_W_per_m_K": 1.6}, "ground_state": {"method": "r²SCAN", "program": "dft", "energy_above_hull_meV_per_atom": 0, "magnetic_order": "none"}, "run_times": {"this_property": ["r²SCAN relaxation in a fixed cell for the elastic constants, 7 runs (68 atoms, 24 k-points): from 65 s (3 steps) to 3.0 min (7 steps) on 16 vCPUs (Intel Xeon), summing to 13 min."]}}